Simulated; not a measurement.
{"property": "hyperfine couplings of a paramagnetic defect, as ESR and ENDOR would see them", "host": "α-Al₂O₃", "formula": "Al2O3", "defect": "C on a site of O next to a vacancy of O", "symbol": "C_O–v_O", "charge": -1, "spin_S": "1/2", "method": "Every coupling is calculated by DFT, and not measured, in the plane-wave PAW program VASP 6.6.1 (a patched build), with the tensors as in Szász, Hornos, Marsman and Gali (Phys. Rev. B 88, 075202). Each is under its method's name: the screened hybrid HSE06; DD-PBE0, an unscreened hybrid with a share of 1/ε∞ = 0.322 of exact exchange (with ε∞ from r²SCAN in our DFT code); the meta-GGA r²SCAN; or the GGA PBEsol. With less exact exchange a trapped carrier tends to spread further. The cell has 190 sites, on r²SCAN's lattice from our DFT code, with the Γ point alone, a cutoff of 400 eV and the PAW files Al_GW, C and O. The starting structure and the spin came from an earlier search over sites, shapes and spins, in r²SCAN and HSE06 in our DFT code. HSE06 relaxed it at that spin, aiming at forces under 0.05 eV/Å. Each method was then made self-consistent at that one structure and spin, from HSE06's orbitals. The contact term includes VASP's perturbative term for the core's polarisation at C and O, which VASP finds with a GGA's potential in every method. It leaves out the frozen core's polarisation at Al. The calculation is scalar-relativistic, with no spin–orbit coupling, and so has no g shift and no orbital term. It has no vibrations either. Nuclear spins, moments and abundances are from EasySpin's table, after Stone (IAEA INDC(NDS)-0658 and 0650).", "lab_check": "For nuclei other than transition-metal guests' own, the method passed its check against 73 measured couplings of 45 centres: HSE06's median error in a coupling's size was 7%, with 65 within 30%. DD-PBE0's was 7%, r²SCAN's 10% and PBEsol's 19%. HSE06's median error in 16 measured quadrupole couplings' sizes was 8%, and 58 of 71 centres had the point group of their source's model. Signs weren't checked, and many of the measured values were read from abstracts or from others' tables. Another 8 measured centres have no finished calculation.", "known_error": "In tests in HSE06 on a few centres, the largest coupling of the atom with the most spin changed by up to 7% in a cell twice as large (5 centres, in SiC, AlN, Si₃N₄ and HfO₂), by up to 3% with a higher cutoff and finer grids (9 centres), and by under 1% when relaxed further (10). In the first two of those tests, weaker couplings changed by up to 11% and 6%. All of those were at the Γ point. For five more centres in smaller cells of InGaZnO₄, In₂O₃ and ZnO, three of them at a mean-value point, the higher cutoff and finer grids changed none by over 4%. In narrower gaps the spin reaches further, and the errors are larger: for Se⁺ in Si, in PBEsol, 512 sites on a mesh changed the nearest Si's coupling by about 20%, and a weaker one by over a factor of two. Each PAW file was tested on a few small radicals or free ions, against all-electron X2C in PySCF in the same functional, with the coupling's operator by our own code. Each isotope below has VASP's error in a for the worst test with s-like spin, and for the worst with pure p or d spin, whose a comes from polarisation alone, where there was such a test. Those errors are percentages of the all-electron HSE06 value, and a positive one lies on the side away from zero. With p or d spin, much of r²SCAN's and PBEsol's difference from HSE06 in a is this error in the core's treatment, so b and the atoms' spins compare the functionals more fairly. The field gradients weren't tested in that way. Quadrupole couplings of B, Zn, Ga, Ge and In may be somewhat off. Searching 61 defects again, with three times the random moves, found a lower state at 7 of their 183 stable charges (4%).", "definitions": "Couplings are for H = S·A·I, with the state's whole spin S, and include the sign of the isotope's magnetic moment. The isotropic part a is the contact term. The axial part b is half of the dipolar principal value of largest size, so an axial tensor has a + 2b along its axis and a − b across it. At g = 2, 28.0 MHz splits a line by 1 mT. Vzz is the electric field gradient's principal value of largest size, and η is |Vxx − Vyy|/|Vzz|. In the methods other than HSE06, b and Vzz are from the principal values whose axes lie nearest to HSE06's. An atom's spin is the net spin, in electrons, of all the space that is nearer to it than to any other atom, so a vacancy's is shared among its neighbours. The parts by angular momentum are those within its PAW sphere, which misses much of a diffuse orbital and can take in some of a neighbour's. Places are in Å from the defect's middle. They and the axes are in the Cartesian frame of the primitive cell below. A small v is a vacancy.", "notes": ["The quadrupole coupling of Al may be somewhat too small, through its PAW file."], "structure_in_HSE06": {"in_words": "One C lies on a 4-fold site of O, with 4 Al at 1.85 to 1.91 Å. A 4-fold site of O is empty, 2.35 Å from the C.", "atoms_as_element_x_y_z_spin": ["C -1.01 -0.60 0.01 0.19", "Al 1.86 -0.78 0.85 0.19", "Al -0.42 -2.15 -0.82 0.00", "Al -0.52 0.53 -1.41 0.03", "Al -0.56 0.62 1.37 0.03", "Al 1.94 2.00 -0.87 0.29", "Al -2.75 -0.76 0.78 0.04", "O 0.47 1.95 -2.16 0.03"]}, "spin_on_all_atoms_by_element": {"HSE06": {"Al": 0.58, "C": 0.19, "O": 0.23}, "DD-PBE0": {"Al": 0.58, "C": 0.19, "O": 0.22}, "r²SCAN": {"Al": 0.57, "C": 0.2, "O": 0.23}, "PBEsol": {"Al": 0.56, "C": 0.19, "O": 0.24}}, "isotopes": {"¹³C": {"I": "1/2", "γ/2π_MHz/T": 10.708, "natural_abundance_percent": 1.07, "tests_on_radicals": {"with s-like spin": {"all_electron_a_in_HSE06_MHz": 288, "VASP's_error_percent": {"HSE06": 1, "r²SCAN": 9, "PBEsol": 5}}, "with pure p spin": {"all_electron_a_in_HSE06_MHz": 83.2, "VASP's_error_percent": {"HSE06": 5, "r²SCAN": 40, "PBEsol": 19}}, "VASP's_error_in_b_in_HSE06_percent": 3}}, "²⁷Al": {"I": "5/2", "γ/2π_MHz/T": 11.103, "Q_barn": 0.1466, "natural_abundance_percent": 100.0, "tests_on_radicals": {"with s-like spin": {"all_electron_a_in_HSE06_MHz": 640, "VASP's_error_percent": {"HSE06": -1, "r²SCAN": -5, "PBEsol": 0}}, "with pure p spin": {"all_electron_a_in_HSE06_MHz": -118, "VASP's_error_percent": {"HSE06": 4, "r²SCAN": 11, "PBEsol": -4}}, "VASP's_error_in_b_in_HSE06_percent": 0}}, "¹⁷O": {"I": "5/2", "γ/2π_MHz/T": -5.774, "Q_barn": -0.0256, "natural_abundance_percent": 0.038, "tests_on_radicals": {"with s-like spin": {"all_electron_a_in_HSE06_MHz": -275, "VASP's_error_percent": {"HSE06": 3, "r²SCAN": 15, "PBEsol": 6}}, "with pure p spin": {"all_electron_a_in_HSE06_MHz": -58.8, "VASP's_error_percent": {"HSE06": 5, "r²SCAN": 69, "PBEsol": 19}}, "VASP's_error_in_b_in_HSE06_percent": 2}}}, "about_the_shells": "No symmetry was imposed on the runs. The approximate point group has those of the crystal's operations that keep the nearby atoms within 0.07 Å (0.2 Å in a flexible network, if its bonds match), and the main spins and their couplings within 15%, in HSE06 or on a mesh if one was run. Spins and tensors are averaged over it, since the supercell and its k-point often have less symmetry than the defect. Where they split like nuclei by more than that, the group found is too low. A shell is the nuclei of one element that lie about as far from the defect's middle and whose principal values match within about 5% of the largest, by symmetry or by chance. Its values are their mean, and its place, neighbours and axis are those of one of them. Only the defect's own atoms, those with the most spin and the most strongly coupled are given, and none that lies nearly as close to the defect's image in the next cell. The values are for one frozen structure, whose spin can be gathered on fewer atoms than ESR finds. A real centre that hops or tunnels between like distortions shows their average, and one on another of the host's sites may differ.", "approximate_point_group": "C1", "shells": [{"nucleus": "¹³C", "count": 1, "role": "the defect's own", "place_Å": "-1.01 -0.60 0.01", "from_the_nearest_atom_with_the_most_spin_Å": 4.03, "neighbours": "4 Al at 1.85 to 1.91 Å", "spin_on_each_atom": {"HSE06": 0.192, "DD-PBE0": 0.194, "r²SCAN": 0.2, "PBEsol": 0.194}, "spin_in_its_sphere_in_HSE06": {"s": 0.01, "p": 0.107}, "isotropic_a_MHz": {"HSE06": 46.4, "DD-PBE0": 48.8, "r²SCAN": 57.0, "PBEsol": 41.9}, "core's_part_of_a_in_HSE06_MHz": -20.5, "axial_b_MHz": {"HSE06": 18.8, "DD-PBE0": 18.9, "r²SCAN": 20.1, "PBEsol": 18.4}, "principal_values_in_HSE06_MHz": [84.0, 27.7, 27.4], "axis_of_b_in_HSE06": "0.92 0.33 0.22"}, {"nucleus": "²⁷Al", "count": 1, "role": "the one with the most spin in HSE06", "place_Å": "1.94 2.00 -0.87", "neighbours": "5 O at 1.86 to 1.97 Å", "spin_on_each_atom": {"HSE06": 0.287, "DD-PBE0": 0.29, "r²SCAN": 0.291, "PBEsol": 0.264}, "spin_in_its_sphere_in_HSE06": {"s": 0.036, "p": 0.046, "d": 0.012}, "isotropic_a_MHz": {"HSE06": 330, "DD-PBE0": 329, "r²SCAN": 341, "PBEsol": 329}, "axial_b_MHz": {"HSE06": 20.0, "DD-PBE0": 20.2, "r²SCAN": 20.3, "PBEsol": 18.4}, "principal_values_in_HSE06_MHz": [370, 310, 310], "axis_of_b_in_HSE06": "0.43 0.73 -0.53", "quadrupole_coupling_eQVzz/h_MHz": {"HSE06": 4.05, "DD-PBE0": 4.08, "r²SCAN": 3.44, "PBEsol": 4.08}, "η_in_HSE06": 0.47}, {"nucleus": "²⁷Al", "count": 1, "place_Å": "1.86 -0.78 0.85", "from_the_nearest_atom_with_the_most_spin_Å": 3.27, "neighbours": "5 O at 1.85 to 1.99 Å", "spin_on_each_atom": {"HSE06": 0.187, "DD-PBE0": 0.188, "r²SCAN": 0.182, "PBEsol": 0.175}, "spin_in_its_sphere_in_HSE06": {"s": 0.022, "p": 0.027, "d": 0.007}, "isotropic_a_MHz": {"HSE06": 206, "DD-PBE0": 205, "r²SCAN": 204, "PBEsol": 213}, "axial_b_MHz": {"HSE06": 12.2, "DD-PBE0": 12.3, "r²SCAN": 11.9, "PBEsol": 11.4}, "principal_values_in_HSE06_MHz": [230, 194, 194], "axis_of_b_in_HSE06": "-0.30 0.80 -0.52", "quadrupole_coupling_eQVzz/h_MHz": {"HSE06": 6.15, "DD-PBE0": 6.25, "r²SCAN": 5.69, "PBEsol": 5.85}, "η_in_HSE06": 0.23}, {"nucleus": "²⁷Al", "count": 1, "place_Å": "-2.75 -0.76 0.78", "from_the_nearest_atom_with_the_most_spin_Å": 5.68, "neighbours": "5 O at 1.89 to 2.08 Å and 1 C at 1.91 Å", "spin_on_each_atom": {"HSE06": 0.036, "DD-PBE0": 0.036, "r²SCAN": 0.038, "PBEsol": 0.037}, "spin_in_its_sphere_in_HSE06": {"s": 0.012, "p": 0.012, "d": 0.004}, "isotropic_a_MHz": {"HSE06": 110, "DD-PBE0": 109, "r²SCAN": 115, "PBEsol": 116}, "axial_b_MHz": {"HSE06": 5.77, "DD-PBE0": 5.86, "r²SCAN": 6.09, "PBEsol": 5.52}, "principal_values_in_HSE06_MHz": [121, 104, 104], "axis_of_b_in_HSE06": "0.76 -0.04 -0.65", "quadrupole_coupling_eQVzz/h_MHz": {"HSE06": -12.3, "DD-PBE0": -12.5, "r²SCAN": -11.9, "PBEsol": -11.5}, "η_in_HSE06": 0.28}, {"nucleus": "¹⁷O", "count": 1, "place_Å": "0.47 1.95 -2.16", "from_the_nearest_atom_with_the_most_spin_Å": 1.95, "neighbours": "4 Al at 1.88 to 1.99 Å", "spin_on_each_atom": {"HSE06": 0.025, "DD-PBE0": 0.025, "r²SCAN": 0.025, "PBEsol": 0.025}, "spin_in_its_sphere_in_HSE06": {"s": 0.003, "p": 0.016}, "isotropic_a_MHz": {"HSE06": -26.8, "DD-PBE0": -26.9, "r²SCAN": -28.8, "PBEsol": -26.8}, "core's_part_of_a_in_HSE06_MHz": 2.4, "axial_b_MHz": {"HSE06": -3.66, "DD-PBE0": -3.69, "r²SCAN": -3.81, "PBEsol": -3.46}, "principal_values_in_HSE06_MHz": [-34.2, -23.2, -23.1], "axis_of_b_in_HSE06": "0.29 -0.37 0.88", "quadrupole_coupling_eQVzz/h_MHz": {"HSE06": 2.74, "DD-PBE0": 2.74, "r²SCAN": 2.65, "PBEsol": 2.57}, "η_in_HSE06": 0.78}, {"nucleus": "¹⁷O", "count": 1, "place_Å": "2.66 0.71 -2.18", "from_the_nearest_atom_with_the_most_spin_Å": 1.97, "neighbours": "4 Al at 1.86 to 1.97 Å", "spin_on_each_atom": {"HSE06": 0.035, "DD-PBE0": 0.035, "r²SCAN": 0.035, "PBEsol": 0.035}, "spin_in_its_sphere_in_HSE06": {"s": 0.003, "p": 0.019}, "isotropic_a_MHz": {"HSE06": -21.8, "DD-PBE0": -22.2, "r²SCAN": -23.5, "PBEsol": -20.6}, "core's_part_of_a_in_HSE06_MHz": 3.09, "axial_b_MHz": {"HSE06": -4.32, "DD-PBE0": -4.35, "r²SCAN": -4.62, "PBEsol": -4.13}, "principal_values_in_HSE06_MHz": [-30.5, -17.5, -17.5], "axis_of_b_in_HSE06": "-0.57 -0.02 0.82", "quadrupole_coupling_eQVzz/h_MHz": {"HSE06": 2.1, "DD-PBE0": 2.11, "r²SCAN": 1.98, "PBEsol": 1.95}, "η_in_HSE06": 0.54}, {"nucleus": "²⁷Al", "count": 1, "place_Å": "-0.56 0.62 1.37", "from_the_nearest_atom_with_the_most_spin_Å": 3.63, "neighbours": "4 O at 1.82 to 2.04 Å and 1 C at 1.88 Å", "spin_on_each_atom": {"HSE06": 0.029, "DD-PBE0": 0.028, "r²SCAN": 0.024, "PBEsol": 0.035}, "spin_in_its_sphere_in_HSE06": {"s": -0.002, "p": 0.004, "d": 0.006}, "isotropic_a_MHz": {"HSE06": -24.7, "DD-PBE0": -27.9, "r²SCAN": -22.5, "PBEsol": -8.97}, "axial_b_MHz": {"HSE06": 4.04, "DD-PBE0": 4.15, "r²SCAN": 4.09, "PBEsol": 3.61}, "principal_values_in_HSE06_MHz": [-29.8, -27.6, -16.6], "axis_of_b_in_HSE06": "0.55 0.73 0.41", "quadrupole_coupling_eQVzz/h_MHz": {"HSE06": -17.8, "DD-PBE0": -18.1, "r²SCAN": -17.3, "PBEsol": -16.9}, "η_in_HSE06": 0.29}, {"nucleus": "¹⁷O", "count": 1, "place_Å": "3.58 1.87 -0.02", "from_the_nearest_atom_with_the_most_spin_Å": 1.86, "neighbours": "4 Al at 1.86 to 1.97 Å", "spin_on_each_atom": {"HSE06": 0.027, "DD-PBE0": 0.027, "r²SCAN": 0.027, "PBEsol": 0.026}, "spin_in_its_sphere_in_HSE06": {"s": 0.002, "p": 0.015}, "isotropic_a_MHz": {"HSE06": -20.8, "DD-PBE0": -21.1, "r²SCAN": -22.1, "PBEsol": -19.6}, "core's_part_of_a_in_HSE06_MHz": 2.44, "axial_b_MHz": {"HSE06": -3.58, "DD-PBE0": -3.62, "r²SCAN": -3.84, "PBEsol": -3.34}, "principal_values_in_HSE06_MHz": [-28.0, -17.3, -17.2], "axis_of_b_in_HSE06": "0.95 0.30 -0.06", "quadrupole_coupling_eQVzz/h_MHz": {"HSE06": 2.31, "DD-PBE0": 2.31, "r²SCAN": 2.19, "PBEsol": 2.14}, "η_in_HSE06": 0.57}], "agreement_between_methods": {"about": "Each is against HSE06. The overlap is 1 − Σ|s − s′|/Σ(|s| + |s′|) over all atoms, and is 1 where their spins are the same. The counts and the mean are over the shells above that have a principal value of 5 MHz or more in HSE06, and the mean is of the changes' sizes, in the principal value whose axis lies nearest to that of HSE06's largest.", "DD-PBE0": {"overlap_of_the_atoms'_spins": 0.99, "shells_with_the_same_sign_of_a": "8 of 8", "same_strongest_shell": true, "mean_change_in_the_largest_principal_value_percent": 2}, "r²SCAN": {"overlap_of_the_atoms'_spins": 0.98, "shells_with_the_same_sign_of_a": "8 of 8", "same_strongest_shell": true, "mean_change_in_the_largest_principal_value_percent": 6}, "PBEsol": {"overlap_of_the_atoms'_spins": 0.96, "shells_with_the_same_sign_of_a": "8 of 8", "same_strongest_shell": true, "mean_change_in_the_largest_principal_value_percent": 11}}, "host_crystal": {"space_group": "R-3c", "primitive_cell_Å": ["-4.7596 0.0000 0.0000", "2.3798 -4.1219 0.0000", "-2.3798 1.3740 4.3321"], "supercell_matrix": [[-2, -3, -1], [0, 2, -1], [3, 0, -1]], "nearest_image_Å": 12.7}, "run_times": ["a rough start in PBEsol or PBEsol+U, an HSE06 relaxation, and the couplings in HSE06 and then in the three other methods, in VASP (189 atoms): 3,642 s on 16 vCPUs (AMD EPYC)."]}